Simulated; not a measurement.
{"formula": "Zn5Al3", "space_group": "R-3m", "property": "relaxed structure and formation energy", "method": {"name": "r²SCAN", "program": "dft", "known_error": "On alloys and other crystals with few anions or none in our tests, it missed measured formation enthalpies by 0.05 eV per atom and volumes by 1.5% on average. Its competing phases and elements may have used any of our builds. Put on one zero, their energies agreed within 0.13 meV per atom in nine of ten, but about one magnetic run in fifty ended in another state."}, "notes": ["A learned potential took the relaxation's first steps, and DFT finished it. No distortion of lower symmetry was looked for, except any that an order of spins or orbitals brings, so the crystal may be unstable against one.", "The hull is built from a list of measured and predicted phases of these elements, in the same method. Most of those were relaxed by a learned potential and then loosely by DFT, which in a few left the potential's cell as it was.", "The states at the Fermi level are averaged over about 0.1 eV.", "A label such as Zn1 counts that element's sites, in the structure's order.", "The formation energy is relative to hcp Zn and fcc Al."], "structure": {"cell": {"a": 5.682, "c": 12.982}, "sites": [["Zn", "3a", 0, 0, 0], ["Zn", "3b", 0, 0, 0.5], ["Zn", "9d", 0.5, 0, 0.5], ["Al", "9e", 0.5, 0, 0]], "relaxed_in": "r²SCAN", "before_relaxation": {"source": "a calculated one from the Alexandria database", "space_group": "R-3m", "cell": {"a": 5.57, "c": 14.035}, "sites": [["Zn", "3a", 0, 0, 0], ["Zn", "3b", 0, 0, 0.5], ["Zn", "9d", 0.5, 0, 0.5], ["Al", "9e", 0.5, 0, 0]]}}, "values": {"formation_energy_eV_per_atom": 0.033, "energy_above_hull_meV_per_atom": 33, "cohesive_energy_eV_per_atom": 2.23, "band_gap_eV": 0.0, "states_at_fermi_level_per_eV_per_atom": 0.28, "unenhanced_sommerfeld_coefficient_mJ_per_K2_per_mol_of_atoms": 0.67, "density_g_per_cm3": 5.6, "volume_Å3_per_atom": 15.12, "magnetic_order": "none", "dimensions_of_bonding": 3, "is_polar": false, "nearest_neighbours_Å": {"Zn–Al": 2.72, "Zn–Zn": 2.72}, "neighbours": {"Zn1": "6 Zn at 2.72 Å and 6 Al at 2.84 Å [cuboctahedron]", "Zn2": "6 Al at 2.72 Å and 6 Zn at 2.84 Å [cuboctahedron]", "Zn3": "8 Zn (2 at 2.72 and 6 at 2.84 Å) and 4 Al at 2.72 Å [cuboctahedron]", "Al": "8 Zn (6 at 2.72 and 2 at 2.84 Å) and 4 Al at 2.84 Å [cuboctahedron]"}, "lowest_mixture_of_other_formulas": [{"formula": "Zn", "share_of_atoms": 0.625}, {"formula": "Al", "share_of_atoms": 0.375}], "energy_above_that_mixture_meV_per_atom": 33}, "notes_on_the_results": {"notes": ["Another structure of this formula, one from Alexandria in space group Cmmm, lies 9 meV per atom above the crystal.", "No lower state came from starting with parallel spins."]}, "run_times": {"relaxation_and_ground_state": ["The learned potential PET-MAD, first guess at the structure, which DFT may not use (8 atoms): 12 s on 4 vCPUs (AMD EPYC).", "r²SCAN single point, 5 runs (8 atoms): from 6 s (80 k-points, spin-polarised) to 14 s (7×7×7 k-mesh, spin-polarised, light settings) on 4 vCPUs (Intel Xeon), summing to 52 s.", "r²SCAN relaxation, 2 runs (8 atoms, 7×7×7 k-mesh): 13 s (2 steps) and 24 s (10 steps) on 4 vCPUs (Intel Xeon).", "r²SCAN relaxation (8 atoms, 9×9×9 k-mesh, 20 steps): 18 s on 16 vCPUs (Intel Xeon).", "r²SCAN single point with band energies (8 atoms, 7×7×7 k-mesh, bands at 189 k-points): 22 s on 4 vCPUs (Intel Xeon).", "Together these used 13 vCPU-minutes."]}}